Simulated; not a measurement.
{"series": "Ions by the loss of NtBu from Mo(NtBu)2Meₙ, in the gas", "what_changes": "the number of Me ligands, n", "about": "These values are gathered from the members' own records, and the series may have further members that aren't given here. A pair of members is compared in the methods that have both. The methods disagree on it if two put it in opposite orders, each by more than any stated margin, and it's otherwise too close to tell if one is within that margin. Signs are counted likewise. A percentage is null where the mean size is within the margin. Agreement between methods doesn't show that they're right.", "quantities": [{"quantity": "the threshold at 0 K of dissociative attachment, with the electron on what is lost, in eV", "methods_and_checks": ["A threshold is the least energy that an electron has to bring for the parts at rest, with no barrier or resonance calculated, and a negative one means that the step gives out energy. Single points in PySCF, in a triple-zeta basis with diffuse functions (quadruple zeta for CCSD(T)), on ωB97X-D3(BJ) structures, with a shared spin–orbit shift and, unless the value is vertical, zero-point energy. A member may never have been made. Each ion has the lowest form that any start reached. Other isomers weren't searched for, and may lie lower. Thresholds of attachment aren't checked against measurements."], "members": [{"member": "e⁻ + Mo(NtBu)2 → Mo(NtBu) + NtBu⁻", "note": "The methods disagree on the spin of Mo(NtBu)2: the singlet is lower in B2GP-PLYP-D3(BJ), by up to 0.08 eV. The relaxed Mo(NtBu)2 is taken as the triplet in every method. The methods disagree on the spin of Mo(NtBu): the quintet is lower in PBE0-D3(BJ) and r²SCAN-D4, by up to 0.35 eV. The relaxed Mo(NtBu) is taken as the triplet in every method. Its own record has more doubts.", "ωB97M-V": 4.27, "PBE0-D3(BJ)": 4.59, "r²SCAN-D4": 4.77, "B2GP-PLYP-D3(BJ)": 4.87}, {"member": "e⁻ + Mo(NtBu)2Me → Mo(NtBu)Me + NtBu⁻", "note": "The double hybrid lies 0.65 eV outside the other functionals' range for this value. Either side may be wrong, as where one determinant describes a species badly.", "ωB97M-V": 4.37, "PBE0-D3(BJ)": 4.41, "r²SCAN-D4": 4.45, "B2GP-PLYP-D3(BJ)": 5.1}, {"member": "e⁻ + Mo(NtBu)2Me2 → Mo(NtBu)Me2 + NtBu⁻", "note": "The double hybrid lies 0.71 eV outside the other functionals' range for this value. Either side may be wrong, as where one determinant describes a species badly.", "ωB97M-V": 4.65, "PBE0-D3(BJ)": 4.74, "r²SCAN-D4": 4.79, "B2GP-PLYP-D3(BJ)": 5.5}], "agreement": {"margin": 0.05, "all methods": {"on_each_member's_sign": {"agree": 3, "disagree": 0}, "on_each_pair's_order": {"agree": 1, "disagree": 1, "too_close_to_tell": 1}}, "PBE0-D3(BJ) against ωB97M-V": {"on_each_member's_sign": {"agree": 3, "disagree": 0}, "on_each_pair's_order": {"agree": 2, "disagree": 1}, "mean_difference": 0.15, "mean_absolute_difference_as_percent_of_the_mean_size": 3.4, "mean_absolute_difference_in_changes_between_members_as_percent_of_their_mean_size": 73.7}, "r²SCAN-D4 against ωB97M-V": {"on_each_member's_sign": {"agree": 3, "disagree": 0}, "on_each_pair's_order": {"agree": 1, "disagree": 1, "too_close_to_tell": 1}, "mean_difference": 0.24, "mean_absolute_difference_as_percent_of_the_mean_size": 5.4, "mean_absolute_difference_in_changes_between_members_as_percent_of_their_mean_size": 110.5}, "B2GP-PLYP-D3(BJ) against ωB97M-V": {"on_each_member's_sign": {"agree": 3, "disagree": 0}, "on_each_pair's_order": {"agree": 3, "disagree": 0}, "mean_difference": 0.727, "mean_absolute_difference_as_percent_of_the_mean_size": 16.4, "mean_absolute_difference_in_changes_between_members_as_percent_of_their_mean_size": 65.8}}}, {"quantity": "the threshold at 0 K of dissociative ionisation, in eV", "methods_and_checks": ["A threshold is the least energy that an electron has to bring for the parts at rest, with no barrier or resonance calculated, and a negative one means that the step gives out energy. Single points in PySCF, in a triple-zeta basis with diffuse functions (quadruple zeta for CCSD(T)), on ωB97X-D3(BJ) structures, with a shared spin–orbit shift and, unless the value is vertical, zero-point energy. A member may never have been made. Each ion has the lowest form that any start reached. Other isomers weren't searched for, and may lie lower. The check that follows covers only the members that are marked as within it. On 16 measured thresholds of dissociative ionisation (of halomethanes, three hydrides and three carbonyls), ωB97M-V is off by a mean of 0.25 eV (2.1%), which passes the limit of 3% that was set beforehand, as do its trends."], "members": [{"member": "e⁻ + Mo(NtBu)2 → Mo(NtBu)⁺ + NtBu + 2 e⁻", "note": "The methods disagree on the spin of Mo(NtBu)2: the singlet is lower in B2GP-PLYP-D3(BJ), by up to 0.08 eV. The relaxed Mo(NtBu)2 is taken as the triplet in every method. In the reference determinant of B2GP-PLYP-D3(BJ), Mo(NtBu)⁺ is a mixture of spins (⟨S²⟩ is 4.16, against 3.75 for a pure quartet), which makes B2GP-PLYP-D3(BJ) less sure.", "ωB97M-V": 10.54, "PBE0-D3(BJ)": 10.45, "r²SCAN-D4": 10.57, "B2GP-PLYP-D3(BJ)": 11.12}, {"member": "e⁻ + Mo(NtBu)2Me → Mo(NtBu)Me⁺ + NtBu + 2 e⁻", "note": "In the reference determinant of B2GP-PLYP-D3(BJ), Mo(NtBu)Me⁺ is a mixture of spins (⟨S²⟩ is 2.30, against 2.00 for a pure triplet), which makes B2GP-PLYP-D3(BJ) less sure.", "ωB97M-V": 11.03, "PBE0-D3(BJ)": 10.93, "r²SCAN-D4": 11.03, "B2GP-PLYP-D3(BJ)": 11.62}, {"member": "e⁻ + Mo(NtBu)2Me2 → Mo(NtBu)Me2⁺ + NtBu + 2 e⁻", "ωB97M-V": 11.32, "PBE0-D3(BJ)": 11.2, "r²SCAN-D4": 11.22, "B2GP-PLYP-D3(BJ)": 11.84}], "agreement": {"margin": 0.05, "all methods": {"on_each_member's_sign": {"agree": 3, "disagree": 0}, "on_each_pair's_order": {"agree": 3, "disagree": 0}}, "PBE0-D3(BJ) against ωB97M-V": {"on_each_member's_sign": {"agree": 3, "disagree": 0}, "on_each_pair's_order": {"agree": 3, "disagree": 0}, "mean_difference": -0.103, "mean_absolute_difference_as_percent_of_the_mean_size": 0.9, "mean_absolute_difference_in_changes_between_members_as_percent_of_their_mean_size": 3.8}, "r²SCAN-D4 against ωB97M-V": {"on_each_member's_sign": {"agree": 3, "disagree": 0}, "on_each_pair's_order": {"agree": 3, "disagree": 0}, "mean_difference": -0.0233, "mean_absolute_difference_as_percent_of_the_mean_size": 0.4, "mean_absolute_difference_in_changes_between_members_as_percent_of_their_mean_size": 16.7}, "B2GP-PLYP-D3(BJ) against ωB97M-V": {"on_each_member's_sign": {"agree": 3, "disagree": 0}, "on_each_pair's_order": {"agree": 3, "disagree": 0}, "mean_difference": 0.563, "mean_absolute_difference_as_percent_of_the_mean_size": 5.1, "mean_absolute_difference_in_changes_between_members_as_percent_of_their_mean_size": 9.0}}}, {"quantity": "the threshold at 0 K of dissociative attachment, with the electron on what remains, in eV", "methods_and_checks": ["A threshold is the least energy that an electron has to bring for the parts at rest, with no barrier or resonance calculated, and a negative one means that the step gives out energy. Single points in PySCF, in a triple-zeta basis with diffuse functions (quadruple zeta for CCSD(T)), on ωB97X-D3(BJ) structures, with a shared spin–orbit shift and, unless the value is vertical, zero-point energy. A member may never have been made. Each ion has the lowest form that any start reached. Other isomers weren't searched for, and may lie lower. Thresholds of attachment aren't checked against measurements."], "members": [{"member": "e⁻ + Mo(NtBu)2 → Mo(NtBu)⁻ + NtBu", "note": "The methods disagree on the spin of Mo(NtBu)2: the singlet is lower in B2GP-PLYP-D3(BJ), by up to 0.08 eV. The relaxed Mo(NtBu)2 is taken as the triplet in every method. In the reference determinant of B2GP-PLYP-D3(BJ), Mo(NtBu)⁻ is a mixture of spins (⟨S²⟩ is 4.26, against 3.75 for a pure quartet), which makes B2GP-PLYP-D3(BJ) less sure.", "ωB97M-V": 3.75, "PBE0-D3(BJ)": 3.94, "r²SCAN-D4": 4.03, "B2GP-PLYP-D3(BJ)": 4.5}, {"member": "e⁻ + Mo(NtBu)2Me → Mo(NtBu)Me⁻ + NtBu", "note": "In the reference determinant of B2GP-PLYP-D3(BJ), Mo(NtBu)Me⁻ is a mixture of spins (⟨S²⟩ is 2.35, against 2.00 for a pure triplet), which makes B2GP-PLYP-D3(BJ) less sure.", "ωB97M-V": 3.71, "PBE0-D3(BJ)": 3.96, "r²SCAN-D4": 4.14, "B2GP-PLYP-D3(BJ)": 4.48}, {"member": "e⁻ + Mo(NtBu)2Me2 → Mo(NtBu)Me2⁻ + NtBu", "note": "The methods disagree on the spin of Mo(NtBu)Me2⁻: the quartet is lower in PBE0-D3(BJ) and r²SCAN-D4, by up to 0.05 eV. The relaxed Mo(NtBu)Me2⁻ is taken as the doublet in every method.", "ωB97M-V": 4.12, "PBE0-D3(BJ)": 4.34, "r²SCAN-D4": 4.43, "B2GP-PLYP-D3(BJ)": 4.91}], "agreement": {"margin": 0.05, "all methods": {"on_each_member's_sign": {"agree": 3, "disagree": 0}, "on_each_pair's_order": {"agree": 2, "disagree": 0, "too_close_to_tell": 1}}, "PBE0-D3(BJ) against ωB97M-V": {"on_each_member's_sign": {"agree": 3, "disagree": 0}, "on_each_pair's_order": {"agree": 2, "disagree": 0, "too_close_to_tell": 1}, "mean_difference": 0.22, "mean_absolute_difference_as_percent_of_the_mean_size": 5.7, "mean_absolute_difference_in_changes_between_members_as_percent_of_their_mean_size": 14.6}, "r²SCAN-D4 against ωB97M-V": {"on_each_member's_sign": {"agree": 3, "disagree": 0}, "on_each_pair's_order": {"agree": 2, "disagree": 0, "too_close_to_tell": 1}, "mean_difference": 0.34, "mean_absolute_difference_as_percent_of_the_mean_size": 8.8, "mean_absolute_difference_in_changes_between_members_as_percent_of_their_mean_size": 36.6}, "B2GP-PLYP-D3(BJ) against ωB97M-V": {"on_each_member's_sign": {"agree": 3, "disagree": 0}, "on_each_pair's_order": {"agree": 2, "disagree": 0, "too_close_to_tell": 1}, "mean_difference": 0.77, "mean_absolute_difference_as_percent_of_the_mean_size": 19.9, "mean_absolute_difference_in_changes_between_members_as_percent_of_their_mean_size": 9.8}}}]}